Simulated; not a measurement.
{"formula": "Mo2MnB2", "space_group": "P4/mbm", "property": "phonon-limited electrical resistivity", "method": {"name": "Harmonic phonons and their coupling to each spin's electrons by linear response in PBEsol, without spin–orbit coupling, and then the Boltzmann equation with the spins held in the ground state's order, whose result our own script scales to the converged plasma energies", "program": "dft", "known_error": "It leaves out magnons and disorder of the spins, and in our tests it gave 0.24 to 0.79 times the measured resistivities of seven magnets that are ordered at 300 K, and Fe's current a polarisation of 21%, against 77% measured in a film (arXiv:2412.20531)."}, "notes": ["The mesh of phonons stands for a supercell 11 Å wide.", "The resistivity that is given without an axis is the inverse of the conductivity's mean over directions, any mean free path is a mean too, and each plasma energy a root mean square.", "Magnons and disorder of the spins are left out. They add to the resistivity and mix the two spins' currents, the more so the nearer the ordering temperature is, which isn't calculated here.", "A magnet's phonons are interpolated plainly, with no correction from the mesh for the Fermi surface, which can put λ a fifth or more off.", "These numbers are for spins that are held in order, which can itself make directions differ. If the real crystal orders only below 300 K, or not at all, then at 300 K its current isn't polarised, and any disordered moments may scatter more than the phonons do.", "It's in PBEsol since the DFT code's linear response in r²SCAN doesn't take magnets.", "The remaining notes are on the crystal's structure and ground state.", "r²SCAN can give a metal moments that are too large, or that the real one lacks, and can choose the wrong order."], "caution": "Some of these results are doubtful; see the notes after them.", "structure": {"cell": {"a": 5.81, "c": 3.158}, "sites": [["Mo", "4g", 0.1775, 0.6775, 0], ["Mn", "2b", 0, 0, 0.5], ["B", "4h", 0.3878, 0.8878, 0.5]], "relaxed_in": "r²SCAN", "starting_structure": "a calculated one from the Materials Project"}, "values": {"resistivity_300K_microohm_cm": 39, "principal_resistivity_300K_microohm_cm": [26, 47, 56], "current_weighted_mean_free_path_300K_nm": 5.4, "size_of_the_currents_spin_polarisation_percent": 0, "carriers_by_spin": {"each": {"plasma_energy_eV": 2.2, "states_at_fermi_level_per_eV_per_atom": 0.23, "electron_phonon_coupling_lambda": 0.37, "transport_electron_phonon_coupling": 0.36}}}, "ground_state": {"method": "r²SCAN", "program": "dft", "energy_above_hull_meV_per_atom": 0, "magnetic_order": "antiferromagnetic"}, "notes_on_the_results": {"notes": ["The values aren't for the structure given, but for the one to which it relaxes again in PBEsol, where its volume is 3.1% smaller. The moments within its atoms' spheres are 35% below the ground state's.", "The two spins conduct alike along every direction, so the current isn't polarised.", "Any mean free path isn't scaled to the converged plasma energies, and its convergence wasn't checked. With an eighth of the points on the mesh for the Fermi surface, the resistivity differs by up to 1%. For any spin that carries much of the current, the full mesh's density of states is within 3% of the converged one. The phonons' own mesh wasn't refined. At q = (0, 0, 0.5), q = (0.25, 0.25, 0), q = (0.25, 0.25, 0.5), q = (0.25, −0.25, 0), q = (0.25, −0.25, 0.5) and q = (0.5, 0, 0) in the reciprocal axes of the cell that is given, where a distortion would double the magnetic cell, the phonons are merely interpolated, so an instability there could be missed.", "The remaining notes are on the crystal's structure and ground state.", "Learned potentials relaxed some other structures of this formula and put them higher, and DFT didn't calculate them, so one may still be lower.", "In its magnetic order, a distortion strains the crystal by up to 0.2%, which is averaged out in the structure that is given."]}, "run_times": {"this_property": ["PBEsol single point (20 atoms, 40 k-points, spin-polarised): 18 s on 4 vCPUs (AMD EPYC).", "PBEsol single point (20 atoms, 450 k-points, spin-polarised): 22 s on 16 vCPUs (AMD EPYC).", "PBEsol relaxation (20 atoms, 192 k-points, spin-polarised, 6 steps): 40 s on 16 vCPUs (AMD EPYC).", "PBEsol DFPT electron–phonon coupling with its ground state and Boltzmann resistivity (20 atoms, 162 k-points, 6-point q-mesh, 3,072-point fine k- and q-mesh, spin-polarised): 1.8 h on 60 vCPUs (AMD EPYC).", "Together these used 106 vCPU-hours."]}}